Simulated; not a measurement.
{"film": "amorphous GeO₂", "guest": "Zr", "charge": "+2", "method": "Plane-wave PAW DFT in our DFT code, at Γ, in fixed periodic cells with one added atom of the guest. Many starts were proposed by a learned potential, and r²SCAN found every structure here, with a cutoff of 330 eV, coarse grids and a held total spin. Energies are single points at those structures, with a free spin and the program's search for lower electronic states, in r²SCAN, r²SCAN+rVV10 and PBEsol at 570 eV, and in HSE06 and DD-PBE0 at 510 eV. (The cutoffs are smooth, and the program's warnings quote their upper ends, 10% higher.) Another method may prefer another site, spin or path than r²SCAN's. DD-PBE0 is PBE0 with 1/ε∞ of exact exchange, here 0.4. A full shell with a wide gap was tested for a magnetic state only in r²SCAN. There is no spin–orbit coupling, and no thermal or zero-point term. A cell's highest filled and lowest empty Kohn–Sham levels are given where they lie at the guest, shifted for its images, which can put them outside the gap.", "cells": "The film is modelled by 6 periodic cells, with no surface, which were chosen from 11 for a low energy and a wide gap. First the learned potential PET-MAD-S 1.6 quenched them from the melt at a median rate of about 60 K/ps, with springs to keep hot anions from pairing. r²SCAN, in an earlier build of our DFT code, then aged each by keeping whichever of over 100 local disturbances lowered it, and r²SCAN+rVV10 relaxed it to zero stress. This record uses 2 of them.", "check_against_measurements": "This film and charge haven't been checked. In the method's main check, which it missed, singly charged ions' barriers in SiO₂ and As₂Se₃ were about a quarter too low. Six looser comparisons were from 56% too low to 31% too high, and four disputed or doubtful measurements were missed by factors of 2 to 9.", "known_errors": "Cells' barriers scatter by a median 21% of their mean. A missed chain leaves a barrier too high, and a missed site too low. Searched twice as hard from another seed, 11 barriers under 2.8 eV moved by a mean of 7% (37% at worst). Higher ones are usually too high: 11 moved by a mean of 12% (39% at worst), mostly downwards. The RPA, at r²SCAN's structures, differed from 113 full shells' barriers by a mean of 4%, and VASP's r²SCAN from 14 barriers by 1%. In cells four times as large, 9 barriers at charge +1 moved by a mean of 1.4%, and 3 other saddles weren't found again. Real films have rarer and deeper traps, and other defects, than a few small cells do.", "film_alone": {"atoms_in_a_cell": {"Ge": 36, "O": 72}, "density_g_per_cm3": 3.45, "r²SCAN_permittivity_at_Γ_as_a_median_of_three_cells": {"static": 5.12, "optical": 2.5}, "gap_at_Γ_eV": {"r²SCAN": 4.08, "r²SCAN+rVV10": 4.04, "PBEsol": 3.39, "HSE06": 5.33, "DD-PBE0": 7.73}}, "definitions": "A cell's barrier is the highest top on the lowest chain of hops found that takes the guest from its lowest site to a site at least 10 Å away, and counts from the lowest site. The search, in r²SCAN, pulled the guest from the low sites in many directions, ran elastic bands between some of them, converged the saddles that mattered, and relaxed to both sides of each. The other methods were run only at the first site and r²SCAN's one or two highest tops, so they can miss their own highest. It's that atom's own barrier, with no field and no other defect. The charge is the whole cell's, and the barrier has no correction for its images. The film's strain energy is that of its atoms as they stand, with the guest taken away, over the untouched film. Its lasting change compares the last site with the first, each emptied and relaxed. Two of the film's atoms count as bonded up to 0.33 Å over their covalent radii's sum, unless both are Si, Ge, B or P and they share two or more N, O or C neighbours. A bond is listed as broken or made only if their distance also changes by over 0.5 Å, and a metal's contacts with metals, Si or Ge aren't listed.", "this_charge's_mean_energy_over_the_stablest_at_mid-gap_eV": {"r²SCAN": 0.0, "HSE06": 0.0}, "mean_barrier_eV": {"r²SCAN": 4.95, "r²SCAN+rVV10": 4.88, "PBEsol": 4.5, "HSE06": 5.27, "DD-PBE0": 5.62}, "methods_spread_percent_of_r²SCAN's": 23, "methods_agree_on_the_cells'_order": true, "rates": {"about": "log₁₀ of the rate a second of such a move, from each method's mean barrier, with an assumed prefactor of 10¹³ a second, no field, and the film and the charge unchanged. An error of 0.2 eV is 1.5 powers of ten at 400 °C.", "100 °C": {"r²SCAN": -53.9, "r²SCAN+rVV10": -52.9, "PBEsol": -47.8, "HSE06": -58.2, "DD-PBE0": -62.9, "r²SCAN's_slowest_and_fastest_cells": [-57.0, -50.8]}, "400 °C": {"r²SCAN": -24.1, "r²SCAN+rVV10": -23.5, "PBEsol": -20.7, "HSE06": -26.5, "DD-PBE0": -29.1, "r²SCAN's_slowest_and_fastest_cells": [-25.8, -22.3]}}, "by_cell": {"cell 1": {"search": "280 pulls (111 of them drawing together atoms of the film that had lost a bond) and 9 bands met 236 sites and 17 converged saddles, in 16,589 force calls, of which the last 7,922 gained little or nothing.", "barrier_eV": {"r²SCAN": 5.19, "r²SCAN+rVV10": 5.1, "PBEsol": 4.77, "HSE06": 5.58, "DD-PBE0": 5.96}, "r²SCAN": {"lowest_site": {"film's_bonds_changed": {"broken": {"Ge–O": 2}}, "neighbours_Å": "O 1.88, O 1.98, O 2.10, O 2.32, O 2.38, O 2.48", "guest's_Bader_charge_e": 2.66, "cell's_moment_μB": 0, "highest_filled_level": {"over_the_film's_valence_edge_eV": -0.63, "share_on_the_guest": 0.01}, "film's_strain_energy_eV": 8.48, "atoms_within_3.6_Å_of_the_guest_xyz": "O 1.55 0.95 0.46; O -1.38 0.96 -1.04; O 0.79 -1.73 -0.89; O -1.41 0.76 1.68; O 0.03 -1.21 2.05; O 0.77 0.39 -2.32; Ge -0.90 -0.13 3.16; Ge -1.68 0.81 -2.75; Ge 0.88 -1.45 -2.89; Ge 2.48 2.41 0.03; O -1.28 -0.92 -3.11"}, "highest_top": {"distance_from_the_lowest_site_Å": 8.4, "film's_bonds_changed_since_then": {"broken": {"Ge–O": 5}, "made": {"Ge–O": 8}}, "neighbours_Å": "O 1.75, O 2.06, O 2.24, O 2.28, O 2.92", "guest's_Bader_charge_e": 2.51, "cell's_moment_μB": 0, "film's_strain_energy_eV": 10.43, "atoms_within_3.6_Å_of_the_guest_xyz": "O 0.96 -0.21 1.46; O 1.73 0.85 -0.74; O -1.08 1.96 0.03; O -0.49 -1.26 -1.84; O 0.03 -2.92 0.02; Ge -1.24 -2.75 -1.17; Ge 3.06 0.89 0.63; Ge -1.50 2.33 -1.70; O -2.57 -1.99 -0.30; O -2.34 0.88 -2.25; O -2.75 0.53 2.02; O 0.05 2.45 -2.47; Ge 1.69 1.79 -2.46; O 1.43 0.13 -3.20"}, "hops": [{"top_eV": 3.85, "neighbours_at_the_top_Å": "O 1.87, O 1.95, O 2.37, O 2.44, O 2.48, O 2.62", "next_site_eV": 2.31, "neighbours_there_Å": "O 1.90, O 1.93, O 2.16, O 2.30, O 2.38, O 2.57", "guest_moves_Å": 4.4, "film's_largest_move_Å": 2.2, "lesser_sites_passed": 7}, {"top_eV": 3.39, "neighbours_at_the_top_Å": "O 1.87, O 1.93, O 2.23, O 2.24, O 2.25", "next_site_eV": 1.19, "neighbours_there_Å": "O 1.95, O 1.97, O 1.98, O 1.98", "guest_moves_Å": 1.0, "film's_largest_move_Å": 2.5, "lesser_sites_passed": 2}, {"top_eV": 2.9, "neighbours_at_the_top_Å": "O 1.87, O 1.93, O 2.14, O 2.21, O 2.72, O 2.85, O 2.86", "next_site_eV": 1.66, "neighbours_there_Å": "O 1.93, O 2.02, O 2.04, O 2.29, O 2.41, O 2.47, O 2.63", "guest_moves_Å": 3.1, "film's_largest_move_Å": 1.5, "lesser_sites_passed": 3}, {"top_eV": 5.19, "neighbours_at_the_top_Å": "O 1.75, O 2.06, O 2.24, O 2.28, O 2.92", "next_site_eV": 3.27, "neighbours_there_Å": "O 1.88, O 1.93, O 2.19, O 2.34, O 2.35", "guest_moves_Å": 3.1, "film's_largest_move_Å": 3.7, "lesser_sites_passed": 2}, {"top_eV": 4.27, "top_is": "the highest point of a pull or a band, as no saddle converged", "neighbours_at_the_top_Å": "O 1.86, O 1.94, O 2.18, O 2.23, O 2.29, O 2.60", "next_site_eV": 3.08, "neighbours_there_Å": "O 1.93, O 1.94, O 2.26, O 2.29, O 2.46, O 2.52, O 2.81", "guest_moves_Å": 0.3, "film's_largest_move_Å": 1.3}, {"top_eV": 4.43, "top_is": "the highest point of a pull or a band, as no saddle converged", "neighbours_at_the_top_Å": "O 1.95, O 1.96, O 2.26, O 2.27, O 2.36, O 2.50, O 2.70", "next_site_eV": 3.94, "neighbours_there_Å": "O 1.91, O 1.97, O 2.21, O 2.22, O 2.29, O 2.61", "guest_moves_Å": 2.2, "film's_largest_move_Å": 1.7, "lesser_sites_passed": 3}], "film's_bonds_changed_at_the_end": {"broken": {"Ge–O": 8}, "made": {"Ge–O": 12}}, "lasting_change_in_the_film_eV": 6.93}}, "cell 2": {"search": "368 pulls (128 of them drawing together atoms of the film that had lost a bond) and 6 bands met 223 sites and 17 converged saddles, in 15,543 force calls, of which the last 7,629 gained little or nothing.", "barrier_eV": {"r²SCAN": 4.72, "r²SCAN+rVV10": 4.66, "PBEsol": 4.23, "HSE06": 4.97, "DD-PBE0": 5.27}, "r²SCAN": {"lowest_site": {"film's_bonds_changed": {"broken": {"Ge–O": 2}, "made": {"Ge–O": 1}}, "neighbours_Å": "O 1.93, O 1.93, O 2.15, O 2.26, O 2.36, O 2.47, O 2.62", "guest's_Bader_charge_e": 2.69, "cell's_moment_μB": 0, "film's_strain_energy_eV": 8.09, "atoms_within_3.6_Å_of_the_guest_xyz": "O 0.25 -1.90 0.15; O 0.33 0.28 -1.88; O 1.86 1.05 0.25; O -0.38 2.13 0.67; O -1.71 -0.45 1.56; O -2.30 -0.42 -0.80; O 0.72 -0.26 2.51; Ge -0.82 -1.07 2.95; Ge -2.86 -1.43 0.57; Ge 1.35 2.94 0.37; Ge -0.61 -3.22 0.96; Ge 3.47 0.29 0.07; Ge -3.17 1.11 -1.15; Ge -1.93 2.65 1.39; O 3.24 -1.33 0.62"}, "highest_top": {"distance_from_the_lowest_site_Å": 5.7, "film's_bonds_changed_since_then": {"broken": {"Ge–O": 1}, "made": {"Ge–O": 1}}, "neighbours_Å": "O 1.89, O 1.98, O 2.17, O 2.30, O 2.34", "guest's_Bader_charge_e": 2.66, "cell's_moment_μB": 0, "film's_strain_energy_eV": 10.34, "atoms_within_3.6_Å_of_the_guest_xyz": "O -0.39 0.93 1.59; O 1.43 1.12 -0.79; O 1.44 -1.60 -0.21; O -1.84 -1.02 -0.92; O -0.08 0.19 -2.33; O 2.44 0.75 1.59; Ge 1.73 0.50 -2.45; Ge -1.09 -1.24 -2.57; Ge 0.79 -3.15 -0.99; Ge 0.10 1.54 3.19; Ge 3.05 1.81 0.30; O -0.10 -2.64 -2.42"}, "hops": [{"top_eV": 3.05, "top_is": "the highest point of a pull or a band, as no saddle converged", "neighbours_at_the_top_Å": "O 1.89, O 1.93, O 2.18, O 2.20, O 2.29", "next_site_eV": 1.84, "neighbours_there_Å": "O 1.89, O 1.94, O 2.20, O 2.29, O 2.35, O 2.47", "guest_moves_Å": 4.0, "film's_largest_move_Å": 2.4, "lesser_sites_passed": 3}, {"top_eV": 4.72, "neighbours_at_the_top_Å": "O 1.89, O 1.98, O 2.17, O 2.30, O 2.34", "next_site_eV": 2.98, "neighbours_there_Å": "O 1.87, O 1.92, O 2.08, O 2.23, O 2.52", "guest_moves_Å": 2.0, "film's_largest_move_Å": 2.0, "lesser_sites_passed": 2}, {"top_eV": 4.33, "neighbours_at_the_top_Å": "O 1.92, O 1.98, O 2.15, O 2.26, O 2.34, O 2.38", "next_site_eV": 2.37, "neighbours_there_Å": "O 1.93, O 1.95, O 2.20, O 2.21, O 2.28, O 2.32", "guest_moves_Å": 2.5, "film's_largest_move_Å": 1.5, "lesser_sites_passed": 1}, {"top_eV": 3.29, "neighbours_at_the_top_Å": "O 1.88, O 1.89, O 2.12, O 2.20, O 2.93", "next_site_eV": 2.13, "neighbours_there_Å": "O 1.89, O 1.90, O 2.21, O 2.26, O 2.27", "guest_moves_Å": 2.3, "film's_largest_move_Å": 1.9, "lesser_sites_passed": 4}, {"top_eV": 4.7, "neighbours_at_the_top_Å": "O 1.85, O 2.23, O 2.27, O 2.30, O 2.33, O 2.50, O 2.56", "next_site_eV": 1.09, "neighbours_there_Å": "O 1.94, O 1.94, O 1.98, O 2.26, O 2.31, O 2.89", "guest_moves_Å": 1.5, "film's_largest_move_Å": 2.1, "lesser_sites_passed": 2}, {"top_eV": 3.82, "top_is": "the highest point of a pull or a band, as no saddle converged", "neighbours_at_the_top_Å": "O 1.90, O 1.92, O 2.19, O 2.25, O 2.54", "next_site_eV": 2.33, "neighbours_there_Å": "O 1.88, O 1.95, O 2.22, O 2.38, O 2.51, O 2.66", "guest_moves_Å": 3.3, "film's_largest_move_Å": 2.3, "lesser_sites_passed": 2}], "film's_bonds_changed_at_the_end": {"broken": {"Ge–O": 10}, "made": {"Ge–O": 9}}, "lasting_change_in_the_film_eV": 0.41}}}, "doubts": ["Some of these results are doubtful; see the notes after them."], "notes_on_the_results": {"doubts": ["In cell 1 the guest leaves the film damaged, so a lower way probably exists, which may be a collective one."]}, "run_times": ["further relaxations at one charge, in r²SCAN at the searches' cutoff, in our DFT code, 2 runs (109 atoms): 84 to 109 s each on one H100.", "a stretch of the search for hops, in r²SCAN at the searches' cutoff, in our DFT code, 4 runs (109 atoms): 361 to 1,460 s each on one H100.", "searches for saddles and their ends with a learned potential, and not DFT, 4 runs (109 atoms): 744 to 852 s each on one shared H100.", "single points in r²SCAN, with the search for lower states, in our DFT code, 8 runs (108 to 109 atoms): 189 to 1,673 s each on 8 vCPUs (AMD EPYC 9755).", "single points in r²SCAN, then r²SCAN+rVV10, then PBEsol, with the search for lower states, in our DFT code, 5 runs (109 atoms): 253 to 411 s each on 8 vCPUs (AMD EPYC 9755).", "single points in HSE06, then DD-PBE0, with the search for lower states, in our DFT code, 5 runs (109 atoms): 31 to 42 s each on one H100.", "relaxations of the film with the guest taken out, in r²SCAN at the searches' cutoff, in our DFT code, 2 runs (108 atoms): 555 to 850 s each on 4 vCPUs (AMD EPYC 9755)."]}